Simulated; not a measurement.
{"formula": "BaClF", "space_group": "P4/nmm", "property": "relaxed structure and ground state", "method": {"name": "BLYP", "program": "dft", "in_general": "The crystal is relaxed with density functional theory in a plane-wave PAW code, using BLYP, a GGA functional, with spin. DFT starts from a learned potential's guess (PET-MAD or PET-OMat) where that lies near the starting structure, and from the starting structure too where the guess goes far. A few collinear magnetic orders are tried wherever a moment survives, and the relaxation keeps the starting symmetry unless such an order lowers it. All this is at 0 K, for perfectly ordered crystals, without zero-point energy, spin–orbit coupling, a Hubbard U or long-range dispersion forces."}, "values": {"volume_Å3_per_atom": 25.14, "density_g_per_cm3": 4.22, "formation_energy_eV_per_atom": -3.393, "band_gap_eV": 5.53, "least_direct_gap_eV": 5.53, "magnetic_order": "none"}, "structure": {"origin_choice": 2, "cell": {"a": 4.497, "c": 7.459}, "sites": [["Ba", "2c", 0.25, 0.25, 0.2027], ["Cl", "2c", 0.25, 0.25, 0.6466], ["F", "2a", 0.75, 0.25, 0]], "relaxed_in": "BLYP", "starting_structure": "a measured one from the Crystallography Open Database", "before_relaxation": {"space_group": "P4/nmm", "origin_choice": 2, "cell": {"a": 4.394, "c": 7.225}, "sites": [["Ba", "2c", 0.25, 0.25, 0.2049], ["Cl", "2c", 0.25, 0.25, 0.6472], ["F", "2a", 0.75, 0.25, 0]]}}, "measured": ["Measured at an unlisted temperature: a = 4.394 Å and c = 7.225 Å (Sauvage, Acta Crystallographica B, 1974; COD 9013891). The relaxed volume is 8.1% larger. In the measured cell, the relaxed fractional coordinates put every atom within 0.02 Å of its measured place."], "notes_on_the_results": {"notes": ["Relaxed BaClF: space group P4/nmm, 6 atoms in the primitive cell, 25.14 Å³ per atom, 4.22 g/cm³", "Neighbours: Ba has 4 F at 2.71 Å and 5 Cl (1 at 3.31 and 4 at 3.37 Å). Cl has 5 Ba (1 at 3.31 and 4 at 3.37 Å). F has 4 Ba at 2.71 Å.", "Formation energy: −3.393 eV per atom, from bcc Ba (space group Im-3m), Cl₂ molecules and F₂ molecules.", "Magnetism: no moments survive from a start with parallel spins.", "Band gap (BLYP): 5.53 eV, direct, at Γ."]}, "run_times": {"this_calculation": ["BLYP single point, 2 runs (6 atoms): 3 s (64 k-points, spin-polarised) and 3 s (294 k-points) on 4 vCPUs (AMD EPYC).", "BLYP relaxation (6 atoms, 64 k-points, 8 steps): 9 s on 4 vCPUs (AMD EPYC).", "BLYP single point with band energies, 2 runs (6 atoms, 75 k-points): 1 s (bands at 3 k-points) and 3 s (bands at 63 k-points) on 4 vCPUs (AMD EPYC).", "Together these used 76 vCPU-seconds."]}}